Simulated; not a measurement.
{"formula": "Y6Ge2AsTe3", "space_group": "C2/m", "property": "optical response and colour of a metal", "method": {"name": "r²SCAN+rVV10", "program": "dft", "known_error": "In our tests on 21 metals, its reflectance near 633 nm missed the measured one by 4 percentage points in the median, but by 19 to 28 in copper, TiN and AuAl₂, and in an earlier test by 38 in VN."}, "notes": ["The spectrum is that of independent particles, without local fields or spin–orbit coupling. The free electrons' damping isn't calculated, but taken as 0.1 eV. The transitions between bands are smeared by 0.1 eV, and their lifetimes, which would smooth peaks and dips, are left out.", "A reflectance is a flat surface's at normal incidence, and the colour is that of its mirror reflection in daylight. They and ε are means over polarisations. The film is free-standing and has that mean ε, and the sunlight is AM1.5G. The sphere is far smaller than the wavelength, and a value for a range is a mean over photon energy.", "The lowest plasmon is taken as the first energy at which ε₁ rises through zero with an ε₂ under 2, or under 5 if that zero is sharp. The strongest peak of energy loss can lie far higher."], "values": {"unscreened_plasma_energy_of_free_electrons_eV": 3.05, "least_unscreened_plasma_energy_over_polarisations_eV": 2.76, "polarisation_of_plasmon_and_onset": "in the direction in which the crystal conducts best", "lowest_plasmon_eV": 0.81, "interband_onset_eV": 0.85, "width_of_clear_window_above_plasmon_eV": 0.03, "reflectance_percent": {"450 nm": 33, "550 nm": 34, "633 nm": 36, "650 nm": 36}, "permittivity_at_633_nm": {"ε1": 7.5, "ε2": 9.9}, "interband_ε2": {"0.5 eV": 0.64, "0.75 eV": 0.38, "1 eV": 1.0, "1.25 eV": 5.2, "1.5 eV": 10, "2 eV": 9.7, "3 eV": 8.4, "5 eV": 10}, "colour_CIELAB": {"L*": 66, "a*": 2, "b*": 2, "C*": 3}, "sunlight_absorbed_by_an_opaque_piece_percent": 63, "daylight_through_a_10_nm_film_percent": 42, "width_of_hyperbolic_range_eV": 0.0, "absorption_of_a_small_sphere_in_water_um2_per_um3": {"400 to 700 nm": 13, "700 to 1350 nm": 4.1}, "mean_interband_ε2_from_800_to_2500_nm": 3.3}, "structure": {"cell": {"a": 18.633, "b": 4.217, "c": 8.564, "beta": 104.51}, "sites": [["Y", "4i", 0.1613, 0, 0.1022], ["Y", "4i", 0.1736, 0, 0.5662], ["Y", "4i", 0.4915, 0, 0.7642], ["Ge", "4i", 0.3337, 0, 0.668], ["As", "2a", 0, 0, 0], ["Te", "2c", 0, 0, 0.5], ["Te", "4i", 0.3348, 0, 0.1663]], "relaxed_in": "r²SCAN+rVV10", "starting_structure": "a calculated one from the Alexandria database"}, "ground_state": {"method": "r²SCAN+rVV10", "program": "dft", "energy_above_hull_meV_per_atom": 0, "magnetic_order": "none"}, "notes_on_the_results": {"notes": ["The free electrons' plasma energy is 3.05 eV (3.2 along b, 3.1 at 48° from c and 2.8 at 34° from a). The plasmon is given for light polarised in the direction in which the crystal conducts best. With the transitions between bands, the lowest plasmon lies at 0.81 eV, where that polarisation's ε₁ rises through zero and ε₂, with the free electrons' part, is 2.7. With such a loss a zero counts only if its width is under a fifth of its energy, and this one's width is 0.12 eV, which depends on the assumed damping.", "Up to 8 eV, the mean ε₂ of the transitions between bands has local peaks of 11 at 1.6 eV and 10 at 5.0 eV. For light polarised in the direction in which the crystal conducts best, the ε₂ of the transitions between bands first reaches 1 at 0.85 eV. It stays under 1 from the plasmon up to 0.85 eV, which is a clear window of 0.03 eV, less than the transitions are smeared by.", "At 633 nm, depending on the polarisation, the reflectance runs from 35 to 37%, a contrast of 2 points.", "Between 0.5 and 5 eV, a small sphere of it in water absorbs with its most prominent peak at 0.75 eV, where its cross-section for each volume is 22 μm² per μm³ and ε is −4.0 + 2.8i for the polarisation that absorbs most. By 5 eV that cross-section has risen further, to 40. The sphere's plasmon needs ε₁ near −3.5 and a small ε₂.", "From 5.44 eV to 6.04 eV, ε₁ is negative for one polarisation and positive for another, and that is the widest of several such stretches. But to count as hyperbolic it has to be larger in size than ε₂ in both, and no such range is 0.05 eV wide. Within that stretch it comes nearest at 5.52 eV, where ε is −0.66 + 10i along b and 0.53 + 8.2i at 25° from c."]}, "run_times": {"this_property": ["r²SCAN+rVV10 single point with independent-particle optics (12 atoms, 200 k-points, 100-point k-mesh for the optics, 199 bands, k·p interpolation between the k-points): 77 s on 16 vCPUs (AMD EPYC)."]}}